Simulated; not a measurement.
{"formula": "Ag3ZrF7", "space_group": "Cm", "property": "second-order optical susceptibility", "method": {"name": "r²SCAN perturbation theory to third order, for the electrons at low frequency with the ions held", "program": "The DFT code, with our own scripts for the figures over directions", "known_error": "In our tests on 17 crystals with gaps over 1.5 eV in r²SCAN, a main entry was typically 15% from the one measured with infrared light and at worst 3 times it, in NaNO₂, and small entries were far rougher."}, "notes": ["The response has local fields but no excitons, and keeps r²SCAN's own gap, which is about 2.1 eV on its k-mesh, though a mesh can miss the band edges.", "d is half of χ⁽²⁾, in Voigt's notation with x along a, y along b and z normal to both. Symmetry, and Kleinman's at low frequency, gives the entries that aren't listed, and all change sign in the inverted crystal.", "A powder's d is Kurtz and Perry's root mean square over orientations, which ignores phase matching. The largest d is a size, without its sign.", "Miller's ratio is the powder's d over the cube of the mean linear susceptibility.", "The remaining notes are on the crystal's structure and ground state.", "r²SCAN puts Cu's and Ag's filled d levels too high, so such a compound's gap is typically 1 to 2 eV too narrow, and can close."], "caution": "Some of these results are doubtful; see the notes after them.", "structure": {"cell": {"a": 7.73, "b": 7.612, "c": 6.272, "beta": 119.99}, "sites": [["Ag", "2a", 0, 0, 0], ["Ag", "4b", 0.0103, 0.214, 0.6062], ["Zr", "2a", 0.5563, 0, 0.1073], ["F", "2a", 0.3392, 0, 0.2043], ["F", "2a", 0.6304, 0, 0.8292], ["F", "2a", 0.8697, 0, 0.2804], ["F", "4b", 0.1453, 0.2884, 0.338], ["F", "4b", 0.3651, 0.1892, 0.8626]], "relaxed_in": "r²SCAN", "starting_structure": "a calculated one from the Alexandria database"}, "values": {"powder_d_pm_per_V": 1.41, "largest_d_with_pump_and_harmonic_polarised_alike_pm_per_V": 3.02, "light_polarised_for_that_d": "at θ = 19° from z and φ = 180° from x", "d_pm_per_V": {"d33": -2.46, "d13": 1.06, "d11": 0.58, "d32": -0.54, "d31": 0.03, "d12": -0.01}, "refractive_indices_for_light_polarised": {"at θ = 61° from z and φ = 0° from x": 1.699, "along b": 1.718, "along c": 1.734}, "miller_ratio_pm_per_V": 0.19}, "ground_state": {"method": "r²SCAN", "program": "dft", "energy_above_hull_meV_per_atom": 15, "magnetic_order": "none"}, "notes_on_the_results": {"notes": ["A polar vibration, at 20 cm⁻¹, is too near zero to tell whether the crystal would distort.", "The remaining notes are on the crystal's structure and ground state.", "In a separate calculation of its elastic constants at 0 K, a strain lowered the structure's energy, so it came out mechanically unstable. These values are for it undistorted."]}, "run_times": {"this_property": ["r²SCAN DFPT Raman tensors and χ⁽²⁾ with their ground state (11 atoms, 100 k-points, further k-points of its own for the field's response): 3.3 min on 16 vCPUs (Intel Xeon)."]}}